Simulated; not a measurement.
{"formula": "Y2Ag2Te3Se", "space_group": "Cm", "property": "phonon spectrum", "method": {"name": "harmonic phonons by finite displacements in r²SCAN+rVV10", "program": "The DFT code for the forces and phonopy 4.13 for the interpolation, with our own scripts for the force constants and sums", "known_error": "In our tests of r²SCAN on insulators without moments, the highest optical frequency at Γ, without any longitudinal shift, was typically 1.3% from the measured one (91 crystals) and the entropy at 298 K 1.2% (62), with nine in ten within about 6 and 4%, but one soft polar mode was 30% too low."}, "notes": ["The force constants are from frozen waves at 6 distinct wavevectors, on a superlattice that is at least 9 Å across.", "The LO–TO splitting is from Born charges and ε∞ found by perturbation theory with r²SCAN.", "The optical frequencies at Γ are without the shift of the longitudinal modes.", "On a superlattice under 10 Å across the displacements may be off by 5% or more, since it has few of the long waves on which they rest.", "The sums over the modes are given whether or not the crystal survives to each temperature, and leave out anharmonicity and thermal expansion.", "An instability between the calculated wavevectors could be missed, as could a weak one to a uniform strain.", "The Debye temperature is that of a Debye spectrum with the same mean frequency, and can lie far from the usual one, which rests on the sound waves.", "The dispersion's lines are in the reciprocal axes of the conventional cell, and run from Γ up to the wave that doubles the primitive cell. A point with * is interpolated, which is least sure for the lowest branches, and can make a real mode imaginary. At ζ = 0 the longitudinal modes have their shift for that direction. On a superlattice under 10 Å across, a low mode with * can be off by half or more, as one was in our test of HfVGe.", "Wavevectors q are in the reciprocal axes of the conventional cell.", "The values leave out spin–orbit coupling.", "The remaining notes are on the crystal's structure and ground state.", "r²SCAN+rVV10 puts Cu's and Ag's filled d levels too high, so such a compound's gap is typically 0.6 to 1.1 eV too narrow, and can close."], "structure": {"cell": {"a": 9.727, "b": 10.187, "c": 4.517, "beta": 90.65}, "sites": [["Ag", "4b", 0, 0.2469, 0], ["Y", "2a", 0.2513, 0, 0.184], ["Y", "2a", 0.7235, 0, 0.7722], ["Te", "2a", 0.9422, 0, 0.2703], ["Te", "4b", 0.2483, 0.2047, 0.6934], ["Se", "2a", 0.5408, 0, 0.2542]], "relaxed_in": "r²SCAN+rVV10", "starting_structure": "a calculated one from the Open Quantum Materials Database"}, "values": {"has_imaginary_modes": false, "highest_frequency_cm-1": 214, "optical_frequencies_at_gamma_cm-1": [36, 43, 46, 57, 69, 73, 82, 82, 115, 116, 119, 121, 123, 134, 141, 150, 159, 160, 163, 169, 181], "highest_longitudinal_frequency_at_gamma_cm-1": 214, "frequencies_at_zone_boundary_cm-1": {"q = (1, 0, 1/2)": [31, 34, 36, 37, 51, 70, 71, 77, 88, 93, 94, 102, 106, 108, 116, 124, 137, 138, 148, 154, 166, 172, 173, 188], "q = (0, 0, 1/2)": [32, 37, 43, 49, 54, 62, 80, 85, 92, 96, 99, 101, 108, 115, 120, 126, 129, 137, 148, 150, 163, 171, 176, 189], "q = (1/2, 1/2, 0)": [33, 35, 38, 39, 49, 57, 72, 77, 83, 87, 88, 101, 107, 116, 116, 121, 130, 131, 147, 153, 165, 168, 189, 206], "q = (1, 0, 0)": [34, 36, 38, 43, 45, 48, 50, 55, 83, 96, 97, 109, 113, 116, 119, 126, 143, 148, 150, 157, 160, 168, 170, 183], "q = (1/2, 1/2, 1/2)": [34, 37, 41, 45, 53, 60, 65, 70, 79, 81, 97, 109, 112, 116, 123, 125, 136, 144, 148, 151, 167, 169, 177, 184]}, "dispersion_cm-1": {"(ζ, 0, 0)": {"ζ = 0": [0, 0, 0, 36, 43, 47, 57, 69, 73, 82, 82, 115, 116, 119, 121, 131, 134, 141, 151, 160, 163, 164, 169, 214], "ζ = 1/4*": [16, 16, 30, 36, 45, 51, 62, 69, 70, 83, 86, 113, 115, 117, 123, 130, 133, 140, 146, 159, 161, 164, 177, 213], "ζ = 1/2*": [27, 29, 38, 40, 47, 51, 62, 72, 83, 88, 91, 102, 114, 117, 123, 125, 128, 140, 147, 158, 163, 165, 179, 209], "ζ = 3/4*": [32, 37, 39, 41, 46, 50, 57, 64, 82, 92, 96, 108, 113, 118, 118, 126, 136, 142, 148, 156, 162, 167, 174, 195], "ζ = 1": [34, 36, 38, 43, 45, 48, 50, 55, 83, 96, 97, 109, 113, 116, 119, 126, 143, 148, 150, 157, 160, 168, 170, 183]}, "(0, ζ, 0)": {"ζ = 0": [0, 0, 0, 36, 43, 46, 57, 69, 73, 82, 85, 116, 118, 120, 123, 126, 134, 141, 150, 159, 160, 169, 181, 200], "ζ = 1/4*": [13, 16, 27, 36, 46, 49, 55, 65, 76, 83, 89, 112, 116, 120, 124, 126, 128, 142, 150, 153, 167, 169, 183, 198], "ζ = 1/2*": [24, 29, 35, 40, 48, 51, 56, 72, 79, 89, 90, 98, 116, 118, 120, 124, 127, 144, 149, 153, 167, 170, 184, 191], "ζ = 3/4*": [32, 34, 37, 42, 47, 50, 52, 63, 81, 92, 95, 107, 114, 116, 118, 126, 132, 145, 149, 155, 166, 169, 178, 184], "ζ = 1": [34, 36, 38, 43, 45, 48, 50, 55, 83, 96, 97, 109, 113, 116, 119, 126, 143, 148, 150, 157, 160, 168, 170, 183]}, "(0, 0, ζ)": {"ζ = 0": [0, 0, 0, 36, 43, 46, 57, 69, 73, 82, 82, 115, 116, 119, 121, 123, 134, 150, 155, 160, 163, 163, 181, 201], "ζ = 1/8*": [16, 18, 31, 36, 44, 46, 60, 73, 74, 85, 85, 114, 114, 118, 121, 125, 133, 148, 154, 158, 163, 164, 181, 200], "ζ = 1/4*": [29, 30, 38, 44, 46, 52, 68, 75, 84, 90, 93, 108, 110, 115, 121, 126, 132, 142, 153, 154, 162, 166, 179, 196], "ζ = 3/8*": [32, 36, 42, 47, 51, 59, 76, 80, 95, 96, 98, 102, 106, 111, 120, 126, 132, 137, 150, 151, 163, 169, 178, 191], "ζ = 1/2": [32, 37, 43, 49, 54, 62, 80, 85, 92, 96, 99, 101, 108, 115, 120, 126, 129, 137, 148, 150, 163, 171, 176, 189]}}, "density_of_states": {"bin_width_cm-1": 20, "percent_of_modes": [0, 12, 13, 10, 11, 14, 13, 10, 11, 5, 1]}, "mean_frequency_cm-1": 105, "mean_frequency_by_element_cm-1": {"Ag": 68, "Y": 129, "Te": 106, "Se": 127}, "debye_temperature_of_the_mean_frequency_K": 201, "widest_gap_cm-1": 0, "zero_point_energy_meV_per_atom": 19.5, "vibrational_free_energy_meV_per_atom": {"50 K": 18, "100 K": 10, "200 K": -20, "298 K": -62, "600 K": -234, "1000 K": -523}, "vibrational_entropy_J_per_K_mol_atoms": {"50 K": 8.9, "100 K": 20.6, "200 K": 36.0, "298 K": 45.6, "600 K": 62.8, "1000 K": 75.5}, "isochoric_heat_capacity_J_per_K_mol_atoms": {"50 K": 13.0, "100 K": 20.3, "200 K": 23.6, "298 K": 24.3, "600 K": 24.8, "1000 K": 24.9}, "isochoric_specific_heat_at_298_K_J_per_g_K": 0.227, "mean_on_site_force_constant_N_per_m": {"Ag": 37, "Y": 98, "Te": 97, "Se": 86}, "rms_displacement_along_one_axis_at_298_K_Å": {"Ag": 0.167, "Y": 0.107, "Te": 0.11, "Se": 0.112}, "rms_displacement_along_one_axis_at_0_K_Å": {"Ag": 0.054, "Y": 0.043, "Te": 0.04, "Se": 0.045}, "rms_displacement_by_axis_at_298_K_Å": {"Ag": {"a": 0.148, "b": 0.172, "c": 0.178}, "Y": {"a": 0.111, "b": 0.104, "c": 0.107}, "Te": {"a": 0.116, "b": 0.105, "c": 0.11}, "Se": {"a": 0.094, "b": 0.13, "c": 0.108}}}, "ground_state": {"method": "r²SCAN+rVV10", "program": "dft", "energy_above_hull_meV_per_atom": 26, "magnetic_order": "none"}, "notes_on_the_results": {"notes": ["The zone's boundary is listed only where a wave doubles the cell. The softest mode there has 50% of its kinetic energy on Te and 40% on Ag.", "The spectrum has no gap wider than 6 cm⁻¹."]}, "run_times": {"this_property": ["r²SCAN+rVV10 single point, 121 runs: from 11 s (8 atoms, 240 k-points) to 46 s (16 atoms, 120 k-points) on 16 vCPUs, summing to 60 min.", "r²SCAN DFPT permittivity and Born charges with their ground state (8 atoms, 120 k-points, further k-points of its own for the field's response): 53 s on 16 vCPUs (AMD EPYC).", "phonopy, phonon spectrum and thermal properties from given force constants (8 atoms): 3 s on 4 vCPUs (AMD EPYC).", "phonopy, phonon density of states from given force constants (8 atoms): 2 s on 4 vCPUs (AMD EPYC).", "phonopy, phonon dispersion from given force constants (8 atoms): 2 s on 4 vCPUs (AMD EPYC).", "Together these used 16 vCPU-hours."]}}